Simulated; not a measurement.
{"formula": "Y2O2Te", "space_group": "P6_3/mmc", "property": "orbital make-up of the electronic states", "method": {"name": "r²SCAN, with Löwdin's projections of the states", "program": "our DFT code", "known_error": "In our tests on 61 crystals, our DFT code and VASP agreed within 0.05 eV on a centre and 1 point on a share nine times in ten, but another choice of orbitals often changes a share by 10 to 60% of itself, and typically moves a centre by 0.1 eV, or by 0.3 for an early metal's d and 0.7 for a metal's p."}, "notes": ["Our DFT code projects the states on free atoms' orbitals, made orthogonal by Löwdin's method, and our own script averages over energy, so counts and shares are approximate.", "A shell's centre is the mean energy of the middle 80% of its filled states, over all its element's atoms, and its marks are the means around their 10% and 90% points. Its count includes its share of the bonds, so a formally empty shell has one too.", "What a shell has below the lowest energy that is counted, as in the 2s bands of N, O and F, is left out, so its count can be short.", "Energies are from the valence-band top, and states are counted down to −12 eV, or −17 for Te 5s. A shell may have gaps between its marks, so its centre is a mean and needn't be a level. Weight in a distant band can pull a mark far out, and the centre too.", "The shares of the highest filled and the lowest empty state are means over any states that are degenerate with them. Those within 0.3 eV can differ, since a flatter band nearby can outweigh that state.", "The rest of the states lies in shells that aren't named, such as most elements' outer s, or in no orbital, as between the atoms. Most metals' empty p shells aren't projected on, so their neighbours' counts and shares take in part of that weight.", "The d shell of Y is wide enough to take in part of the neighbours' states, so its weight in the filled states can be too high.", "These states are calculated without spin–orbit coupling, which would split Te 5p.", "The remaining notes are on the crystal's structure and ground state.", "With spin–orbit coupling a gap in r²SCAN is usually too narrow, so it needn't be nearer the real one than the gap without."], "caution": "The crystal's structure or ground state is in some doubt; see the notes after the results.", "values": {"filled_shells": {"Y 4d": {"electrons_per_atom": 1.4, "centre_eV": -4.51, "lower_mark_eV": -7.5, "upper_mark_eV": -1.9}, "O 2p": {"electrons_per_atom": 4.9, "centre_eV": -4.7, "lower_mark_eV": -5.6, "upper_mark_eV": -3.3}, "Te 5s": {"electrons_per_atom": 1.6, "centre_eV": -11.11, "lower_mark_eV": -11.6, "upper_mark_eV": -10.1}, "Te 5p": {"electrons_per_atom": 4.7, "centre_eV": -2.57, "lower_mark_eV": -4.5, "upper_mark_eV": -1.0}}, "shares_within_0.3_eV_of_the_valence_band_top_percent": {"Te 5p": 82, "Y 4d": 12, "O 2p": 5, "the rest": 1}, "shares_within_0.3_eV_of_the_conduction_band_bottom_percent": {"Y 4d": 79, "O 2p": 7, "Te 5s": 2, "Te 5p": 1, "the rest": 12}, "shares_of_the_highest_filled_state_percent": {"Te 5p": 86, "Y 4d": 7, "O 2p": 6, "the rest": 2}, "shares_of_the_lowest_empty_state_percent": {"Y 4d": 90, "O 2p": 6, "Te 5s": 2, "the rest": 2}}, "structure": {"cell": {"a": 3.906, "c": 14.388}, "sites": [["Y", "4f", "1/3", "2/3", 0.0973], ["O", "4f", "1/3", "2/3", 0.5597], ["Te", "2b", 0, 0, 0.25]], "relaxed_in": "r²SCAN", "starting_structure": "a guess, made by putting other elements into another crystal's structure, and relaxing or resizing it with learned potentials"}, "ground_state": {"method": "r²SCAN", "program": "our DFT code", "energy_above_hull_meV_per_atom": 82, "magnetic_order": "none"}, "notes_on_the_results": {"notes": ["The remaining notes are on the crystal's structure and ground state.", "The crystal lies 82 meV per atom above another structure of this formula, one from the Materials Project in space group I4/mmm.", "At its size, the gap in r²SCAN is typically 20 to 40% too narrow, by our tests, and can be under half the real one."]}, "run_times": {"this_property": ["Our DFT code, r²SCAN single point with density of states (10 atoms, 192 k-points, 1,024-point k-mesh for the density of states): 12 s on 16 vCPUs (Intel Xeon)."]}}